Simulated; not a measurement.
{"formula": "K2AgSbS4", "space_group": "Pnn2", "property": "point defect", "of": {"defect": "K on Ag's site", "site": ["Ag", "2a", 0, 0, 0.5125]}, "method": {"name": "HSE06 supercell at one k-point, with the atoms held where r²SCAN+rVV10 left them after a search in PBEsol, and corrected for its size", "program": "VASP 6.6.1, with our DFT code for the band gap and the permittivities, and pydefect 0.10.1 for the correction"}, "notes": ["Charges from +2 to −2 were calculated, in a supercell of 64 atoms whose images lie 12.9 Å apart. There, at one mean-value k-point, away from Γ, VASP relaxed 20 defect structures with PBEsol, and then, with r²SCAN+rVV10, the best at each charge that the defect held. A relaxation stops, often at its first step in the second functional, once it is predicted to gain under 4 meV more in the first or 8 meV in the second, and that gain is counted. One that runs out of steps may have up to 50 meV left. The size correction (after Kumagai and Oba) uses a static permittivity of 8.4 to 8.9 by axis. Of two sites it is on the one that is lowest at a charge of 0, by 0.02 eV in PBEsol. Its other charges were started only there, and on another site its levels may differ.", "VASP then ran HSE06 on four of the defect's structures and on the perfect cell, with the atoms held. Those are the states that were stable in r²SCAN or might become so, and the hybrid hasn't tested any other charge. The valence-band top is the perfect cell's highest level, moved by r²SCAN's step from its k-point to the true top, and the gap of 2.2 eV is HSE06's by our DFT code. These values leave out spin–orbit coupling, which hardly changes the ground state's gap.", "An electron that might trap itself beside it wasn't sought. Only the nearest neighbours are listed, so longer bonds may be left out.", "The remaining notes are on the crystal's structure and ground state.", "r²SCAN+rVV10 puts Cu's and Ag's filled d levels too high, so such a compound's gap is typically 0.6 to 1.1 eV too narrow, and can close."], "caution": "Some of these results are doubtful; see the notes after them.", "values": {"host_band_gap_eV": 2.2, "stable_charges": [0], "further_charges_may_be_stable": true, "transition_levels": []}, "structure": {"cell": {"a": 10.212, "b": 10.494, "c": 7.852}, "sites": [["K", "2a", 0, 0, 0], ["K", "2b", 0, 0.5, 0.3376], ["K", "4c", 0.2548, 0.2291, 0.4994], ["Ag", "2a", 0, 0, 0.5125], ["Ag", "2b", 0, 0.5, 0.7968], ["Sb", "4c", 0.2281, 0.7742, 0.5001], ["S", "4c", 0.0449, 0.7974, 0.3196], ["S", "4c", 0.075, 0.2783, 0.8438], ["S", "4c", 0.2145, 0.9486, 0.6881], ["S", "4c", 0.2182, 0.577, 0.64]], "relaxed_in": "r²SCAN+rVV10", "starting_structure": "a measured one from the Crystallography Open Database"}, "ground_state": {"method": "r²SCAN+rVV10", "program": "our DFT code", "energy_above_hull_meV_per_atom": 2, "magnetic_order": "none"}, "notes_on_the_results": {"notes": ["The study in r²SCAN has these doubts. At a charge of +1 no opposite charge draws the hole, and the perfect crystal may trap one about as deeply, as it did in about half of our other such cases. So that charge's energy and levels aren't settled. At a charge of −1, but for the move of the conduction-band bottom to HSE06's, electrons are bound hardly more deeply than in the perfect crystal, if at all, and may lie on the host. So that charge isn't counted. Whether a charge more positive than 0 is stable isn't known, since that turns on an energy that this method can't give. Whether a charge more negative than 0 is stable isn't known, since that turns on an energy that this method can't give. The hybrid ran only on its structures, so a level beside a charge of +1 and −1 isn't settled here either.", "The defect is neutral at every Fermi level, with no level found in the gap. No positive state was found to be stable in the gap. No negative state was found to be stable in the gap (though the crossing (0/−1) lies only 0.04 eV inside the conduction band).", "Counting from the valence-band top, the study from r²SCAN+rVV10's energies, in the same gap, has (+1/0) at 0.01 eV; (0/−1) at 1.94 eV; (−1/−2) at 2.10 eV. That study's energy at a charge of +1 isn't plain r²SCAN's, whose self-interaction tends to spread a carrier. The trapped hole's energy is taken from its orbital, as calculated in the same structure without that carrier. Not all of that study's levels are settled.", "At a charge of 0, it has 4 S at 2.94 Å and 2 Sb at 3.52 Å, where Ag had 4 S at 2.65 Å and 2 Sb at 3.32 Å.", "In HSE06 some of the charge is in a band at a charge of +1, so that state is left out.", "At a charge of 0 at least one starting structure didn't settle, or rearranged the whole cell, and is left out."], "on_the_method": {"known_error": "This sort of defect wasn't checked systematically, but donors' levels deeper than 0.1 eV were 0.3 eV from measured ones on average, and anion vacancies' 0.5 eV."}}, "run_times": {"this_property": ["Our DFT code, r²SCAN single point (32 atoms, 3×3×3 k-mesh): 34 s on 4 vCPUs (AMD EPYC).", "Our DFT code, r²SCAN single point (32 atoms, 54 k-points): 22 s on 16 vCPUs (AMD EPYC).", "Our DFT code, r²SCAN single point with band energies, 3 runs (32 atoms): from 17 s (36 k-points, bands at 4 k-points) to 43 s (3×3×3 k-mesh, bands at 47 k-points) on 16 vCPUs, summing to 85 s.", "Our DFT code, HSE06 single point with band energies (32 atoms, 12 k-points, bands at 2 k-points): 3.9 min on 32 vCPUs (Intel Xeon).", "Our DFT code, r²SCAN DFPT Γ-point phonons, permittivity and Born charges with their ground state (32 atoms, 24 k-points, further k-points of its own for the field's response): 3.7 min on 16 vCPUs (AMD EPYC).", "pydefect, finite-size charge corrections, 26 runs: 2 to 3 s each on 4 vCPUs, summing to 53 s.", "Its runs, timed or not, include those on the perfect crystal, and the semilocal search for the defect's structures."]}}